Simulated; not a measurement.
{"formula": "KLiPuBr6", "space_group": "P-31c", "property": "relaxed structure and formation energy", "method": {"name": "r²SCAN+U (U = 1 eV on Pu)", "program": "dft", "known_error": "On 18 oxides and halides of Np and Pu in our tests, each left out of the fit of its elements' energies, it missed measured formation enthalpies by 0.04 eV per atom on average, but, partly against estimated enthalpies, it put some halides 0.05 to 0.27 too low."}, "notes": ["A learned potential took the relaxation's first steps, and DFT finished it. No distortion of lower symmetry was looked for, except any that an order of spins or orbitals brings, so the crystal may be unstable against one.", "The values with spin–orbit coupling rest on a further run, with no atom moved and the spins started along c. All the others leave it out.", "The hull is built from a list of measured and predicted phases of these elements, in the same method. Most of those were relaxed by a learned potential and then loosely by DFT, which in a few left the potential's cell as it was.", "The energies of the metals with a U, and of O₂, F₂ and Cl₂, each have a shift that is fitted to measured formation enthalpies.", "The density takes Pu's mass number as 244.", "The formation energy is relative to bcc K, bcc Li, Pu's fitted energy and solid Br₂.", "Our list of phases has no other structure of this formula, so none was compared.", "The moments on plutonium are the spins alone, without the orbital moment, which opposes the spin and is usually as large or larger. The real moments on plutonium, and their order, may be quite different, or they may vanish.", "Plutonium has no stable isotope, so this crystal is radioactive.", "The formation energy isn't corrected for spin–orbit coupling.", "In our tests on NpO₂ and PuO₂, the gap in r²SCAN+U was 0.9 to 1.4 eV too narrow (against the measured gaps in McCleskey et al., J. Appl. Phys. 113, 013515, 2013).", "r²SCAN+U can choose the wrong magnetic order, or give one to a crystal that really has none."], "caution": "Some of these results are doubtful; see the notes after them.", "structure": {"cell": {"a": 7.141, "c": 14.305}, "sites": [["K", "2b", 0, 0, 0], ["Li", "2c", "1/3", "2/3", 0.25], ["Pu", "2d", "2/3", "1/3", 0.25], ["Br", "12i", -0.0009, 0.3641, 0.6402]], "relaxed_in": "r²SCAN+U (U = 1 eV on Pu)", "before_relaxation": {"source": "a calculated one from the Alexandria database", "space_group": "P-31c", "cell": {"a": 7.171, "c": 14.666}, "sites": [["K", "2b", 0, 0, 0], ["Li", "2c", "1/3", "2/3", 0.25], ["Pu", "2d", "2/3", "1/3", 0.25], ["Br", "12i", 0.0016, 0.3667, 0.6417]]}}, "values": {"formation_energy_eV_per_atom": -1.729, "energy_above_hull_meV_per_atom": 14, "band_gap_eV": 1.22, "gap_is_direct": false, "least_direct_gap_eV": 1.27, "density_g_per_cm3": 4.05, "volume_Å3_per_atom": 35.09, "magnetic_order": "ferromagnetic", "kind_of_order_is_decided_in_this_method": false, "net_moment_μB_per_formula_unit": 4.0, "band_gap_with_spin_orbit_eV": 1.14, "dimensions_of_bonding": 3, "is_polar": false, "nearest_neighbours_Å": {"Li–Br": 2.76, "Pu–Br": 2.77, "K–Br": 3.29}, "neighbours": {"K": "6 Br at 3.29 Å [KBr₆ octahedron, angles 87 to 93°]", "Li": "6 Br at 2.76 Å [LiBr₆ octahedron, angles 84 to 95°]", "Pu": "6 Br at 2.77 Å [PuBr₆ octahedron, angles 83 to 95°]", "Br": "1 Li at 2.76 Å, 1 Pu at 2.77 Å and 1 K at 3.29 Å"}, "lowest_mixture_of_other_formulas": [{"formula": "K2PuBr6", "space_group": "P2_1/c", "share_of_atoms": 0.5, "formation_energy_eV_per_atom": -1.82, "structure_is_from": "Alexandria"}, {"formula": "Li2PuBr6", "space_group": "C2/m", "share_of_atoms": 0.5, "formation_energy_eV_per_atom": -1.666, "structure_is_by_analogy": true}], "energy_above_that_mixture_meV_per_atom": 14}, "notes_on_the_results": {"notes": ["Through its 6 Br, Li shares edges with 3 Pu. Through its 6 Br, Pu shares edges with 3 Li. That count leaves out K.", "The magnetic order is undecided, since the lowest states are too close to rank with confidence. The spins lie 7.1 Å or more apart and hardly couple, so they would be paramagnetic at all but the lowest temperatures.", "An order of the f orbitals strains the crystal by up to 1.1% and shifts atoms by up to 0.06 Å, which is averaged out in the structure that is given.", "Occupations of the f shells' natural orbitals, out of 1 for each spin, with U = 1 eV on Pu: Pu, majority 0.99 × 4, 0.23, 0.22, 0.10 and minority 0.11 × 2, 0.09, 0.03 × 3, 0.00. These 5f orbitals are found without spin–orbit coupling, which would mix them, so the real states are combinations of them.", "The electrons with a U may settle in several states, and this is the lowest that a search found in this cell. The orbitals with a U have less symmetry than the starting structure, and the atoms were free to follow. An order of f orbitals can distort a crystal far more here than it really does.", "The band gap is indirect, from Γ to M. Both edges of the gap belong to the majority spin. The least direct gap within one spin lies at Γ."]}, "run_times": {"relaxation_and_ground_state": ["The learned potential PET-OMat, first guess at the structure, which DFT may not use (18 atoms): 6 s on 4 vCPUs (AMD EPYC).", "r²SCAN+U single point, 8 runs (18 atoms, spin-polarised): from 56 s (8 k-points, light settings) to 2.2 min (32 k-points) on 4 vCPUs (Intel Xeon), summing to 14 min.", "r²SCAN+U single point, 9 runs (spin-polarised, light settings): from 23 s (36 atoms, 8 k-points) to 49 s (36 atoms, 12 k-points) on 16 vCPUs (Intel Xeon), summing to 5.3 min.", "r²SCAN+U search for the lowest filling of the orbitals, 3 runs (18 atoms, 4 k-points, spin-polarised, light settings): 48 s to 7.5 min each on 4 vCPUs (Intel Xeon), summing to 13 min.", "r²SCAN+U relaxation, 5 runs (18 atoms, spin-polarised): from 76 s (16 k-points, 4 steps) to 6.3 min (16 k-points, 10 steps) on 16 vCPUs (Intel Xeon), summing to 17 min.", "r²SCAN+U single point with band energies, 3 runs (18 atoms, spin-polarised): from 36 s (12 k-points, bands at 13 k-points) to 84 s (60 k-points, bands at 44 k-points) on 16 vCPUs (Intel Xeon), summing to 3.0 min.", "r²SCAN+U+SOC single point with band energies (18 atoms, 12 k-points, bands at 13 k-points): 6.0 min on 16 vCPUs (Intel Xeon).", "Together these used 10 vCPU-hours."]}}